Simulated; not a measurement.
{"formula": "RuPS", "space_group": "P2_1", "property": "Mössbauer parameters", "of": {"nucleus": "99Ru"}, "method": {"name": "r²SCAN", "program": "dft", "known_error": "In our tests its isomer shifts missed 11 measured ones by 0.06 mm/s on average, of a range of 1.9."}, "notes": ["The parameters are for atoms at rest. Velocities are for the γ ray of 89.4 keV. The coupling is eQVzz, for the excited level's tabulated quadrupole moment Q of +231 mb (Stone, IAEA, INDC(NDS)-0833, 2021). A site's number counts its element's sites in the structure's order.", "The isomer shift is against Ru metal, from the density at the nucleus by a straight line that is fitted to the measured shifts of 11 sites. Four of those are complex ions, which we calculated in salts of our own choice. We haven't compared this nucleus's calculated couplings with measured ones.", "Where the asymmetry is near 1, the signs and Vzz's axis say little.", "The remaining notes are on the crystal's structure and ground state.", "The gap in r²SCAN is typically 20 to 30% too narrow, by our tests."], "structure": {"cell": {"a": 5.777, "b": 5.774, "c": 5.849, "beta": 111.7}, "sites": [["Ru", "2a", 0.2252, 0, 0.458], ["Ru", "2a", 0.2243, 0.4962, 0.9607], ["P", "2a", 0.1615, 0.1296, 0.0676], ["P", "2a", 0.3427, 0.6228, 0.3833], ["S", "2a", 0.1641, 0.3815, 0.5631], ["S", "2a", 0.3411, 0.8891, 0.8862]], "relaxed_in": "r²SCAN", "starting_structure": "a calculated one from the Alexandria database"}, "values": {"sites": {"Ru1": {"isomer_shift_mm_per_s": -0.3, "quadrupole_coupling_mm_per_s": -0.79, "Vzz_1e21_V_per_m2": -10.2, "asymmetry": 0.81, "Vzz_axis": "along its bonds to P and S"}, "Ru2": {"isomer_shift_mm_per_s": -0.3, "quadrupole_coupling_mm_per_s": 0.58, "Vzz_1e21_V_per_m2": 7.55, "asymmetry": 0.86, "Vzz_axis": "at 89° to its shortest bond (to P)"}}, "mean_isomer_shift_mm_per_s": -0.3}, "ground_state": {"method": "r²SCAN", "program": "dft", "energy_above_hull_meV_per_atom": 47, "magnetic_order": "none"}, "notes_on_the_results": {"notes": ["By Löwdin's projections, Ru1's d orbitals hold 7.33 electrons, and dxy + dx²−y² − (dxz + dyz)/2 − dz² is −0.28, with z along the axis of Vzz; Ru2's d orbitals hold 7.34 electrons, and dxy + dx²−y² − (dxz + dyz)/2 − dz² is +0.17, with z along the axis of Vzz. These counts move charge from anions to cations, so they compare only between sites with like neighbours, and to about 0.03 electron. A positive imbalance makes Vzz more positive, but uneven p orbitals, which aren't counted, often outweigh it.", "The remaining notes are on the crystal's structure and ground state.", "The crystal lies 47 meV per atom above another structure of this formula, one from our own calculations in space group P2_1/c."]}, "run_times": {"this_property": ["r²SCAN single point with electric field gradients (12 atoms, 240 k-points): 30 s on 4 vCPUs (AMD EPYC).", "r²SCAN single point (12 atoms, 240 k-points): 45 s on 4 vCPUs (AMD EPYC).", "Together these used 5.0 vCPU-minutes."]}}